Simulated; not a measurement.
{"formula": "Ca3B2N4", "space_group": "Pnnm", "property": "point defect", "of": {"defect": "Pm on Ca's site", "site": ["Ca", "2a", 0, 0, 0]}, "method": {"name": "HSE06 supercell at one k-point, with the atoms held where r²SCAN left them after a search in PBEsol, and corrected for its size, with the 4f electrons of Pm held in the core, as many as Pm³⁺ has", "program": "VASP 6.6.1, with our DFT code for the band gap and the permittivities, and pydefect 0.10.1 for the correction", "known_error": "This sort of defect wasn't checked systematically, but donors' levels deeper than 0.1 eV were 0.3 eV from measured ones on average, and anion vacancies' 0.5 eV; any level at which the 4f shell of Pm gains or loses an electron is missing, and so is any charge that needs one."}, "notes": ["The 4f electrons of Pm are held in the core, so any band edge, level or trapping that they would bring is left out.", "Only the nearest neighbours are listed, so longer bonds may be left out.", "The remaining notes are on the crystal's structure and ground state.", "The gap in r²SCAN is typically 20 to 30% too narrow, by our tests."], "caution": "Some of these results are doubtful; see the notes after them.", "values": {"host_band_gap_eV": 3.57, "stable_charges": null, "transition_levels": [{"charges": "+1/0", "above_valence_band_eV": null, "below_conduction_band_eV": null}, {"charges": "0/-1", "above_valence_band_eV": null, "below_conduction_band_eV": null}]}, "structure": {"cell": {"a": 7.354, "b": 10.429, "c": 10.191}, "sites": [["Ca", "2a", 0, 0, 0], ["Ca", "2b", 0, 0, 0.5], ["Ca", "2c", 0, 0.5, 0], ["Ca", "4g", 0.2471, 0.2416, 0], ["Ca", "8h", 0.0096, 0.7394, 0.2536], ["B", "4g", 0.259, 0.7399, 0], ["B", "8h", 0.238, 0.0043, 0.2553], ["N", "4g", 0.0773, 0.7457, 0], ["N", "4g", 0.4392, 0.728, 0], ["N", "8h", 0.2067, 0.1031, 0.1762], ["N", "8h", 0.2337, 0.4082, 0.1602]], "relaxed_in": "r²SCAN", "starting_structure": "a calculated one from the Alexandria database"}, "ground_state": {"method": "r²SCAN", "program": "our DFT code", "energy_above_hull_meV_per_atom": 0, "magnetic_order": "none"}, "notes_on_the_results": {"notes": ["Charges from +1 to −1 were calculated, in a supercell of 108 atoms whose images lie 12.6 Å apart. There, at one mean-value k-point, away from Γ, VASP relaxed 14 defect structures with PBEsol, and then, with r²SCAN, the best at each charge that the defect held. A relaxation stops, often at its first step in the second functional, once it is predicted to gain under 4 meV more in the first or 8 meV in the second, and that gain is counted. One that runs out of steps may have up to 50 meV left. The size correction (after Kumagai and Oba) uses a static permittivity of 13.5 to 14.4 by axis. Of three sites it is on the one that is lowest at a charge of +1, by 0.07 and 0.21 eV in PBEsol. Its other charges were started only there, and on another site its levels may differ. Of the five sites that Ca has, only three were calculated.", "VASP then ran HSE06 on four of the defect's structures and on the perfect cell, with the atoms held. Those are the states that were stable in r²SCAN or might become so, and the hybrid hasn't tested any other charge. The valence-band top is the perfect cell's highest level, moved by r²SCAN's step from its k-point to the true top, and the gap of 3.6 eV is HSE06's by our DFT code.", "As the Fermi level rises through the gap, the defect's charge seems to go from +1 to 0, then −1. (+1/0) isn't settled: at a charge of 0, the study in r²SCAN, with self-interaction taken out, traps its electron, and the hybrid binds it less than that study does, and by under 0.6 eV if at all, on a structure from that study. Whatever that state's energy, the charges +1 and −1 cross 3.48 eV above the valence-band top and 0.08 eV below the conduction-band bottom, so the donor level is at least that deep. (0/−1) isn't settled: at a charge of 0, the study in r²SCAN, with self-interaction taken out, traps its electron, and the hybrid binds it less than that study does, and by under 0.6 eV if at all, on a structure from that study. The charge of −1 may not be stable at all, since the state at a charge of 0 may lie lower.", "Counting from the valence-band top, the study from r²SCAN's energies, in the same gap, has (+1/0) at 3.03 eV. That study's energy at a charge of 0 isn't plain r²SCAN's, whose self-interaction tends to spread a carrier. The trapped electron's energy is taken from its orbital, as calculated in the same structure without that carrier.", "At a charge of +1, it has 6 N at 2.52 to 2.57 Å, 4 B at 3.13 Å and 2 Ca at 3.15 Å, where Ca had 6 N at 2.59 to 2.71 Å, 2 Ca at 3.11 Å and 4 B at 3.14 Å. At a charge of −1, it has 6 N at 2.47 to 2.95 Å, 3 B at 2.68 to 3.15 Å and 2 Ca at 3.14 to 3.17 Å, where Ca had 6 N at 2.59 to 2.71 Å, 2 Ca at 3.11 Å and 4 B at 3.14 Å (of which 1 B is now 3.35 Å away), and lies 0.3 Å off the site.", "With self-interaction taken out, the study in r²SCAN traps an electron 0.53 eV from the conduction-band bottom, at a charge of 0. Methods can differ by half an eV or more on such a carrier, even on one structure.", "These further numbers aren't settled. A state at a charge of 0 isn't counted, since a carrier is bound less than in r²SCAN with its self-interaction taken out. If it is counted, then by HSE06's own states, at +1, 0 and −1, (+1/0) lies 0.10 eV below the conduction-band bottom, and (0/−1) lies 0.07 eV below the conduction-band bottom.", "No starting structure put a second electron into the first one's distortion, so a state with two may lie lower than any here, which would deepen its level or add one.", "HSE06 often makes so wide a gap too narrow, by a few tenths of an eV or, in the widest, by over 2 eV, so levels may lie further from one edge or both than is given, and one just inside the true gap may be missed.", "Another form of this crystal is 3 meV per atom lower, so this one may be unstable to a distortion that this supercell can't hold."]}, "run_times": {"this_property": ["Our DFT code, r²SCAN single point (54 atoms, 3×3×3 k-mesh): 15 s on 16 vCPUs (AMD EPYC).", "Our DFT code, HSE06 single point (54 atoms, 3×3×3 k-mesh): 4.8 min on 32 vCPUs (AMD EPYC).", "Our DFT code, r²SCAN single point with band energies (54 atoms, 36 k-points, bands at 4 k-points): 28 s on 16 vCPUs (AMD EPYC).", "Our DFT code, r²SCAN DFPT Γ-point phonons, permittivity and Born charges with their ground state (54 atoms, 24 k-points, further k-points of its own for the field's response): 4.8 min on 16 vCPUs (AMD EPYC).", "pydefect, finite-size charge corrections, 22 runs: 2 to 5 s each on 4 vCPUs, summing to 62 s.", "Its runs, timed or not, include those on the perfect crystal, and the semilocal search for the defect's structures."]}}